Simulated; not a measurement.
{"formula": "SrCu2O3", "space_group": "Cmmm", "property": "refractive index and optical absorption", "method": {"name": "r²SCAN by independent particles, moved to HSE06's gap, without excitons, local fields, phonons or spin–orbit coupling", "program": "dft", "known_error": "We have no test on magnets, and in our tests on 54 other crystals with direct gaps over 1.2 eV, it missed the refractive index measured below the gap by 3% on average."}, "notes": ["The onsets share the error of HSE06's gap. In our tests on nine magnetic oxides of copper, HSE06's gap was always wider than the measured one, by 1.4 eV on average.", "The remaining notes are on the crystal's structure and ground state.", "The measured crystal that matches it was made under high pressure, and may be only metastable at normal pressure.", "r²SCAN can choose the wrong magnetic order, or give one to a crystal that really has none."], "caution": "Some of these results are doubtful; see the notes after them.", "values": {"refractive_index_at_long_wavelengths": 2.31, "electronic_permittivity": 5.48, "refractive_index_at_589_nm": 2.49, "refractive_index_at_589_nm_by_polarisation": {"along a": 3.19, "along b": 2.42, "along c": 1.86}, "birefringence_at_long_wavelengths": 0.98, "birefringence_at_589_nm": 1.325, "abbe_number": 8.2, "onset_of_direct_absorption_at_1_per_μm_eV": 3.52, "onset_above_band_gap_eV": 0.56, "onset_of_direct_absorption_at_10_per_μm_eV": 3.52, "direct_absorption_at_589_nm_per_μm": 0, "efficiency_of_an_ideal_solar_cell_0.5_μm_thick_by_direct_absorption_percent": 1.0}, "structure": {"cell": {"a": 3.919, "b": 11.526, "c": 3.504}, "sites": [["Sr", "2a", 0, 0, 0], ["Cu", "4j", 0, 0.3347, 0.5], ["O", "2c", 0.5, 0, 0.5], ["O", "4j", 0, 0.1704, 0.5]], "relaxed_in": "r²SCAN", "starting_structure": "a measured one from the Crystallography Open Database"}, "ground_state": {"method": "r²SCAN", "program": "dft", "energy_above_hull_meV_per_atom": 8, "magnetic_order": "antiferromagnetic"}, "notes_on_the_results": {"notes": ["Every transition is moved up by 2.17 eV, which makes the least direct gap 3.52 eV, as in HSE06. The band gap in HSE06 is 2.95 eV, and without phonons nothing is absorbed between the two.", "The transition across r²SCAN's least direct gap is allowed: its Kane energy 2|p|²/m is 1.2 eV, as a mean over polarisations (3.2 along a, 0.29 along b and 0.00 along c).", "The polarisations' onsets lie close together: their spread, from where one reaches 1 per μm to where all do, is 0.03 eV.", "Up to 11 eV, the mean ε₂, smoothed, has peaks of 21 at 3.7 eV, 3.1 at 5.3 eV and 3.6 at 8.4 eV.", "The mean indices, the absorption, its onsets and the efficiency are from n and k averaged over the three principal polarisations, whose permittivities are the eigenvalues of the complex tensor. The electronic permittivity is the mean of those eigenvalues in the static limit, and so needn't be the mean index squared.", "Sunlight (AM1.5G) offers 2.1 mA/cm² above the band gap of 2.95 eV, of which a film 500 nm thick on a mirror, with no reflection at its front, absorbs 0.4. With only the radiative loss of a perfect absorber with that gap, a film's efficiency would be 1.0%. That counts only direct absorption. With so indirect a gap a real film also absorbs with a phonon's help, as silicon does, and could be far more efficient. That is as uncertain as the absorption near the edge.", "The shift exceeds the gap that it corrects, so the strength of the absorption near the edge is uncertain. Where that absorption is strong, the index is uncertain too, even at long wavelengths. In a magnet one shift for all transitions is crude, and those within an ion's own shell, which colour many such crystals, are missing. Its magnetic order, with its orbitals, has less symmetry than the given structure, and so adds to any difference between polarisations. Domains, or warmth, would average that part out.", "The order of its spins splits polarisations that the given structure makes alike, so the spread of the onsets is unsure, and the birefringence may owe something to that order.", "The remaining notes are on the crystal's structure and ground state.", "Without a U, the gap in r²SCAN of a compound with moments on an open d shell can be several times too narrow."]}, "run_times": {"this_property": ["HSE06 single point with band energies (12 atoms, 45 k-points, bands at 6 k-points, spin-polarised): 2.8 min on 16 vCPUs (AMD EPYC).", "r²SCAN single point with independent-particle optics, 2 runs (12 atoms, 245 k-points, spin-polarised): 19 s (1 k-point for the optics, 26 empty bands) and 7.7 min (46 empty bands) on 16 vCPUs.", "Together these used 2.9 vCPU-hours."]}}